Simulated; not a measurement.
{"formula": "C", "space_group": "Fd-3m", "property": "point defect", "of": {"defect": "interstitial Mn"}, "method": {"name": "DD-RSH-CAM supercell at one k-point, with the atoms relaxed from where r²SCAN left them after a search in PBEsol, and corrected for its size, with r²SCAN's changes of energy in a larger supercell of 280 atoms", "program": "VASP 6.6.1, with our DFT code for the band gap and the permittivities, and pydefect 0.10.1 for the correction", "known_error": "Only four levels of V to Ni in semiconductors were checked, which were 0.5 eV from measured ones on average and up to 1.2; those tests had no larger supercell and no relaxation in the hybrid. This method failed a later check on impurities of many sorts, though it would have passed without the cases in Ge. It missed 6 of 24 measured levels, and we allowed at most a fifth. With each missed one put at a band edge, it was off by 19% of the gap on average, and a guess of mid-gap by 28%. That leaves out 82 more, which it hadn't settled or hadn't been run for. Of the 17 in hosts other than Ge it missed 3, and was off by 14%, against that guess's 25%."}, "notes": ["Where Mn has a partly filled d or f shell, its levels are less sure, since its starting structures and spins come from semilocal functionals, and a hybrid too can misplace such a shell.", "Only its likeliest places were calculated, so a lower one may have been missed. Only the nearest neighbours are listed, so longer bonds may be left out.", "The remaining notes are on the crystal's structure and ground state.", "A real form can lie above another if it is made at high pressure or temperature. DFT can also misrank two forms, as r²SCAN puts rutile above anatase, and hcp Co above bcc.", "The gap in r²SCAN is typically 20 to 30% too narrow, by our tests."], "caution": "Some of these results are doubtful; see the notes after them.", "values": {"host_band_gap_eV": 5.58, "stable_charges": [1, 0, -1], "transition_levels": [{"charges": "+1/0", "above_valence_band_eV": 2.12, "below_conduction_band_eV": 3.45}, {"charges": "0/-1", "above_valence_band_eV": 3.48, "below_conduction_band_eV": 2.1}], "capture_of_a_carrier": {"charge_before": 1, "captures": "electron", "zero_phonon_line_eV": 3.45, "relaxation_energy_eV": 0.35, "mean_phonon_energy_meV": 44, "huang_rhys_factor": 8.0, "classical_barrier_to_nonradiative_capture_eV": 6.91, "emission_peak_if_radiative_eV": 3.1, "emission_width_at_300_K_eV": 0.35}}, "structure": {"origin_choice": 2, "cell": {"a": 3.56}, "sites": [["C", "8a", 0.125, 0.125, 0.125]], "relaxed_in": "r²SCAN", "starting_structure": "a measured one from the Crystallography Open Database"}, "ground_state": {"method": "r²SCAN", "program": "our DFT code", "energy_above_hull_meV_per_atom": 113, "magnetic_order": "none"}, "notes_on_the_results": {"notes": ["Charges from +3 to −3 were calculated, in a supercell of 128 atoms whose images lie 10.1 Å apart. There, at one mean-value k-point, away from Γ, VASP relaxed 20 defect structures with PBEsol, and then, with r²SCAN, the best at each charge that the defect held. A relaxation stops, often at its first step in the second functional, once it is predicted to gain under 4 meV more in the first or 8 meV in the second, and that gain is counted. One that runs out of steps may have up to 50 meV left. The size correction (after Kumagai and Oba) uses a static permittivity of 5.8.", "VASP then relaxed the perfect cell and seven of the defect's structures in DD-RSH-CAM, on the same lattice. The perfect cell's atoms hardly moved. The valence-band top is the perfect cell's highest level, moved by r²SCAN's step from its k-point to the true top, and the gap of 5.6 eV is DD-RSH-CAM's by our DFT code. DD-RSH-CAM's share of exact exchange falls from 100% at short range to 17% at long range, which is the inverse of the crystal's electronic permittivity, and is half way between at 0.3 Å.", "With r²SCAN, VASP also relaxed the states that are stable or nearly so in a larger supercell, of 280 atoms whose images lie 12.8 Å apart, and corrected them likewise. That changed their energies by −0.16 eV at +1, −0.23 eV at 0, −0.47 eV at −1 and −0.56 eV at −2. DD-RSH-CAM wasn't run in that cell, and its energies at those charges are given the same changes. A still larger cell might move a level by up to as much again, either way.", "As the Fermi level rises through the gap, the defect's charge goes from +1 to 0, then −1. (+1/0) lies 2.12 eV above the valence-band top and 3.45 eV below the conduction-band bottom. (0/−1) lies 3.48 eV above the valence-band top and 2.10 eV below the conduction-band bottom.", "Counting from the valence-band top, the study from r²SCAN's energies, in HSE06's gap of 5.3 eV, has (+1/0) at 1.92 eV; (0/−1) at 3.49 eV; (−1/−2) at 5.14 eV. That puts (+1/0) 3.38 eV, (0/−1) 1.81 eV and (−1/−2) 0.16 eV below HSE06's conduction-band bottom.", "At a charge of +1, it has 10 C at 1.74 to 1.97 Å. At a charge of 0, with one unpaired electron and 68% of the atoms' spin on one Mn, it has 10 C at 1.73 to 2.05 Å. At a charge of −1, with two unpaired electrons and 70% of the atoms' spin on one Mn, it has 10 C at 1.73 to 2.06 Å.", "The defect's own relaxation in DD-RSH-CAM gained 0.10 eV at +3, 0.14 eV at +2, 0.08 eV at +1, 0.02 eV at 0, 0.04 eV at −1, 0.05 eV at −2 and 0.04 eV at −3.", "At a charge of +1 the defect can capture an electron from the conduction-band bottom, which frees 3.45 eV. The atoms then move, by 2.1 amu^½ Å in mass-weighted distance, and give 0.35 eV to phonons, so the emission peaks at 3.10 eV. By the forces that set off that motion, the phonons' mean energy is 44 meV, and so the Huang–Rhys factor is 8.0. That makes the band 0.29 eV wide at half its height in the cold, and 0.35 eV at 300 K. The two states' parabolas cross 6.9 eV up, which is the classical barrier to capture without light. Any error in DD-RSH-CAM's gap passes into these energies. Stiff modes rule the phonons' mean energy, so the Huang–Rhys factor is a lower bound. This isn't the light of a transition within Mn's own d or f shells, which wasn't calculated. This hybrid's light wasn't checked against measurement.", "The functionals r²SCAN, HSE06 and DD-RSH-CAM agree that this defect can turn positive (a donor level) or negative (an acceptor level), but not on its charges: in r²SCAN it is stable at a charge of +1, 0, −1 and −2; in HSE06 and DD-RSH-CAM at +1, 0 and −1. A level counts here however deep it is, and needn't dope the crystal. Of the levels that can be compared, (0/−1) differs most: r²SCAN, HSE06 and DD-RSH-CAM put it 66%, 65% and 62% of the way up their gaps, and differ by 4% of the gap. These results aren't independent: each hybrid starts from r²SCAN's structures and spins and tries no other charge, and r²SCAN takes HSE06's band edges.", "Across a series of dopants between the atoms in this crystal, r²SCAN, HSE06 and DD-RSH-CAM mostly agree on the trend of the levels that all three give as values. Among 16 dopants, 144 pairs of those levels have the same charges and lie at least 5% of the gap apart in some functional, and all three put 138 of these pairs in the same order. That leaves out any level that one of them doesn't settle, on which they may agree less. On whether a dopant can turn positive, negative, both or neither anywhere in the gap, they agree for 16 of the 16 whose stable charges all three give.", "The remaining notes are on the crystal's structure and ground state.", "Another structure of this formula, a measured one (COD 1200018) in space group R-3m, whose strongest bonds, judged by their lengths, form layers, lies 113 meV per atom below the crystal."]}, "run_times": {"this_property": ["Our DFT code, r²SCAN DFPT permittivity and Born charges with their ground state (2 atoms, 9×9×9 k-mesh, further k-points of its own for the field's response): 3 s on 4 vCPUs (Intel Xeon 6975P-C).", "Our DFT code, RPA@r²SCAN dielectric matrix at one q-point with its ground state (2 atoms, 3×3×3 k-mesh, 101 empty bands, 150 eV screening cutoff): 1 s on 4 vCPUs (AMD EPYC).", "Our DFT code, DD-RSH-CAM single point (2 atoms, 432 k-points): 1 s on 16 vCPUs (AMD EPYC).", "Our DFT code, DD-RSH-CAM's screened stand-in single point with band energies (2 atoms, 432 k-points, bands at 2 k-points): 2 s on 16 vCPUs (AMD EPYC).", "Our DFT code, r²SCAN single point (2 atoms, 9×9×9 k-mesh): 3 s on 4 vCPUs (AMD EPYC).", "Our DFT code, HSE06 single point with band energies (2 atoms, 432 k-points, bands at 2 k-points): 3 s on 16 vCPUs (Intel Xeon).", "Our DFT code, r²SCAN single point with band energies (2 atoms, 12×12×12 k-mesh, bands at 4 k-points): 2 s on 4 vCPUs (AMD EPYC).", "Our DFT code, r²SCAN DFPT Γ-point phonons, permittivity and Born charges with their ground state (2 atoms, 9×9×9 k-mesh, further k-points of its own for the field's response): 4 s on 4 vCPUs (AMD EPYC).", "pydefect, finite-size charge corrections, 37 runs: 2 to 3 s each on 4 vCPUs, summing to 85 s.", "Its runs, timed or not, include those on the perfect crystal, and the semilocal search for the defect's structures."]}}